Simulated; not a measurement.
{"formula": "Ag2TiV2Te6", "space_group": "C2/m", "property": "relaxed structure and formation energy", "method": {"name": "r²SCAN+rVV10", "program": "dft"}, "notes": ["A learned potential took the relaxation's first steps, and DFT finished it. No distortion of lower symmetry was looked for, except any that an order of spins or orbitals brings, so the crystal may be unstable against one.", "The values with spin–orbit coupling rest on a further run, with no atom moved and the spins started along c. All the others leave it out.", "The hull is built from a list of measured and predicted phases of these elements, in the same method. Most of those were relaxed by a learned potential and then loosely by DFT, which in a few left the potential's cell as it was.", "In our tests the cohesive energies of 22 transition metals missed by 0.4 eV per atom on average, and a compound carries its elements' errors in proportion.", "The states at the Fermi level are averaged over about 0.1 eV.", "A label such as Te1 counts that element's sites, in the structure's order.", "Our list of phases has no other structure of this formula, so none was compared.", "r²SCAN+rVV10 can give a metal moments that are too large, or that the real one lacks, and can choose the wrong order."], "caution": "Some of these results are doubtful; see the notes after them.", "structure": {"cell": {"a": 6.708, "b": 11.536, "c": 7.576, "beta": 106.02}, "sites": [["Ag", "4g", 0, 0.1821, 0], ["Ti", "2c", 0, 0, 0.5], ["V", "4h", 0, 0.3522, 0.5], ["Te", "4i", 0.2541, 0, 0.2573], ["Te", "8j", 0.23, 0.1717, 0.7181]], "relaxed_in": "r²SCAN+rVV10", "before_relaxation": {"source": "a calculated one from the Alexandria database", "space_group": "C2/m", "cell": {"a": 6.625, "b": 11.515, "c": 7.827, "beta": 105.64}, "sites": [["Ag", "4g", 0, 0.1906, 0], ["Ti", "2c", 0, 0, 0.5], ["V", "4h", 0, 0.3553, 0.5], ["Te", "4i", 0.2528, 0, 0.2605], ["Te", "8j", 0.229, 0.1749, 0.7105]]}}, "values": {"formation_energy_eV_per_atom": -0.418, "energy_above_hull_meV_per_atom": 106, "cohesive_energy_eV_per_atom": 3.7, "band_gap_eV": 0.0, "states_at_fermi_level_per_eV_per_atom": 0.23, "unenhanced_sommerfeld_coefficient_mJ_per_K2_per_mol_of_atoms": 0.55, "density_g_per_cm3": 6.67, "volume_Å3_per_atom": 25.61, "magnetic_order": "ferromagnetic", "kind_of_order_is_decided_in_this_method": false, "net_moment_μB_per_formula_unit": 4.27, "formation_energy_with_spin_orbit_eV_per_atom": -0.411, "band_gap_with_spin_orbit_eV": 0.0, "states_at_fermi_level_with_spin_orbit_per_eV_per_atom": 0.25, "dimensions_of_bonding": 3, "is_polar": false, "nearest_neighbours_Å": {"V–Te": 2.71, "Ti–Te": 2.76, "Ag–Te": 2.92}, "neighbours": {"Ag": "6 Te (2 at 2.92, 2 at 2.96 and 2 at 3.05 Å) [AgTe₆ octahedron, angles 79 to 110°]", "Ti": "6 Te (4 at 2.76 and 2 at 2.83 Å) [TiTe₆ octahedron]", "V": "6 Te (2 at 2.71, 2 at 2.78 and 2 at 2.84 Å) [VTe₆ octahedron, angles 85 to 102°]", "Te1": "2 V at 2.71 Å, 1 Ti at 2.83 Å and 2 Ag at 3.05 Å", "Te2": "1 Ti at 2.76 Å, 2 V at 2.78 and 2.84 Å and 2 Ag at 2.92 and 2.96 Å"}, "shortest_distances_of_other_pairs_Å": {"V–V": 3.41, "Ag–Ag": 3.7, "Ti–V": 3.76}, "lowest_mixture_of_other_formulas": [{"formula": "VTe2", "space_group": "Pa-3", "share_of_atoms": 0.545, "formation_energy_eV_per_atom": -0.547, "structure_is_by_analogy": true}, {"formula": "TiTe2", "space_group": "P-3m1", "share_of_atoms": 0.273, "formation_energy_eV_per_atom": -0.83, "structure_is_from": "the Materials Project"}, {"formula": "Ag", "share_of_atoms": 0.182}], "energy_above_that_mixture_meV_per_atom": 106}, "notes_on_the_results": {"notes": ["Through its 6 Te, Ag shares edges with 3 Ag, 2 Ti and 4 V, and corners with 2 Ti and 4 V. Through its 6 Te, Ti shares edges with 4 Ag and 6 V, and corners with 4 Ag. Through its 6 Te, V shares edges with 4 Ag, 3 Ti and 3 V, and corners with 4 Ag.", "The formation energy is relative to fcc Ag, ω-Ti (lower in r²SCAN+rVV10 than its usual form), bcc V and trigonal Te.", "The magnetic order is undecided, since the lowest states are too close to rank with confidence."], "on_the_method": {"known_error": "On compounds with a large volume per atom in our tests, it missed measured formation enthalpies by 0.06 eV per atom and volumes by 1.7% on average. Its competing phases and elements may have used any of our builds. Put on one zero, their energies agreed within 0.13 meV per atom in nine of ten, but about one magnetic run in fifty ended in another state."}}, "run_times": {"relaxation_and_ground_state": ["The learned potential PET-OMat, first guess at the structure, which DFT may not use (11 atoms): 6 s on 4 vCPUs (AMD EPYC).", "r²SCAN+rVV10 single point (11 atoms, 40 k-points, spin-polarised): 11 s on 4 vCPUs (AMD EPYC).", "r²SCAN+rVV10 single point, 19 runs: from 9 s (11 atoms, 160 k-points, light settings) to 1.9 min (22 atoms, 180 k-points, spin-polarised) on 16 vCPUs, summing to 12 min.", "r²SCAN+rVV10 relaxation (11 atoms, 180 k-points, spin-polarised, 7 steps): 46 s on 16 vCPUs (Intel Xeon).", "r²SCAN+rVV10 single point with band energies (11 atoms, 360 k-points, bands at 227 k-points, spin-polarised): 87 s on 16 vCPUs (Intel Xeon).", "r²SCAN+rVV10 single point with density of states (11 atoms, 63 k-points, 504-point k-mesh for the density of states, spin-polarised): 29 s on 16 vCPUs (Intel Xeon).", "r²SCAN+rVV10+SOC single point with density of states (11 atoms, 63 k-points, 504-point k-mesh for the density of states): 93 s on 16 vCPUs (AMD EPYC).", "Together these used 4.2 vCPU-hours."]}}